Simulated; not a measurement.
{"series": "A molecule breaks one of a surface atom's bonds (the etchant: HCl; the proton's relay: none; the surface: β-Si₃N₄(0001) with 6.0 OH and 6.0 NH per nm²; the site: 1; the atom's end groups at first: F; the kind of bond: one to the solid; the earlier steps' gas: HF)", "what_changes": "the number of earlier steps on that atom, and where an atom has unlike bonds the one that breaks", "about": "These values are gathered from the members' own records, and the series may have further members that aren't given here. A pair of members is compared in the methods that have both. The methods disagree on it if two put it in opposite orders, each by more than any stated margin, and it's otherwise too close to tell if one is within that margin. Signs are counted likewise. A percentage is null where the mean size is within the margin. Agreement between methods doesn't show that they're right.", "quantities": [{"quantity": "the barrier from the lowest earlier minimum on the surface to the saddle, in eV", "methods_and_checks": [{"for": ["0, (*N)₂(*NH)SiF, bond to *N (a back bond)", "0, (*N)₂(*NH)SiF, bond to *NH (a back bond)", "2, (*N)SiF₃, bond to *N (a back bond)"], "about": "Plane-wave PAW DFT on slabs in VASP 6.6.1, with no zero-point terms. A learned potential proposed the structures, r²SCAN+rVV10 converged them, and any other method is a single point on those. Where 17 saddles from the same search were set against experiments, mostly for small molecules on silicon and metals, r²SCAN+rVV10's energy from the gas was off by 0.38 eV on average (70% of their mean size), and too low in 16. Against seven measured activation energies of eliminations from silanes, halodisilanes and germanes in the gas, r²SCAN+rVV10 with zero-point terms was off by 0.18 eV on average (8%), and missed our mark on the changes between like reactions (0.28 eV off, or about 100% of their mean size). On those molecules ωB97M-V (7%) and CCSD(T) (5%) met our marks. The highest step of one atom's removal didn't predict the measured activation energies of eight whole etches of Si and SiO₂, and missed our mark. Three of those, all by halogens or their atoms, had a stage for which no path to a stable product was found, and the other five were off by 0.8 eV on average (about 80%). These checks, and any counts of repeated searches, are from calculations in our DFT code, another code. The quickest 26 of 28 steps that were searched afresh in both codes had the same sort of outcome, though in one a search found only a part of the path. Their r²SCAN+rVV10 barriers and other energies differed by a mean 0.018 eV (under 2%), and by at most 0.05 eV but for two reaction energies (0.13 and 0.28 eV), whose searches probably found different products. The other 2 weren't compared. RPBE has no dispersion term, so can put a state that dispersion binds, as it does a large adsorbed molecule, far too high. The methods' agreement is therefore also counted without it. A value “on a cluster” is a hybrid's on the slab, corrected to the named method on a cluster that is cut from it, and so isn't independent of that hybrid's."}, {"for": ["1, (*N)₂SiF₂, bond to *N (a back bond)"], "about": "Plane-wave PAW DFT on slabs in VASP 6.6.1, with no zero-point terms. A learned potential proposed the structures, r²SCAN+rVV10 converged them, and any other method is a single point on those. Where 17 saddles from the same search were set against experiments, mostly for small molecules on silicon and metals, r²SCAN+rVV10's energy from the gas was off by 0.38 eV on average (70% of their mean size), and too low in 16. Against seven measured activation energies of eliminations from silanes, halodisilanes and germanes in the gas, r²SCAN+rVV10 with zero-point terms was off by 0.18 eV on average (8%), and missed our mark on the changes between like reactions (0.28 eV off, or about 100% of their mean size). On those molecules ωB97M-V (7%) and CCSD(T) (5%) met our marks. The highest step of one atom's removal didn't predict the measured activation energies of eight whole etches of Si and SiO₂, and missed our mark. Three of those, all by halogens or their atoms, had a stage for which no path to a stable product was found, and the other five were off by 0.8 eV on average (about 80%). These checks, and any counts of repeated searches, are from calculations in our DFT code, another code. The quickest 26 of 28 steps that were searched afresh in both codes had the same sort of outcome, though in one a search found only a part of the path. Their r²SCAN+rVV10 barriers and other energies differed by a mean 0.018 eV (under 2%), and by at most 0.05 eV but for two reaction energies (0.13 and 0.28 eV), whose searches probably found different products. The other 2 weren't compared. RPBE has no dispersion term, so can put a state that dispersion binds, as it does a large adsorbed molecule, far too high. The methods' agreement is therefore also counted without it."}], "members": [{"member": "0, (*N)₂(*NH)SiF, bond to *N (a back bond)", "note": "Its own record lists a doubt. It counts from an adsorbed form off the path, in which the gas lies 5.2 Å from the nearest of the surface's reacting atoms, and 0.20 eV of it in r²SCAN+rVV10 is only the rise from there to the path's start.", "r²SCAN+rVV10": 1.61, "CCSD(T) on a cluster": 1.79, "HSE06-D3(BJ)": 1.64, "rev-vdW-DF2": 1.61, "RPBE": 2.0, "ωB97M-V on a cluster": 1.62}, {"member": "0, (*N)₂(*NH)SiF, bond to *NH (a back bond)", "note": "Its own record lists a doubt. The bond may stay as a dative one, so this is an addition across it.", "r²SCAN+rVV10": 1.17, "CCSD(T) on a cluster": 1.36, "HSE06-D3(BJ)": 1.2, "rev-vdW-DF2": 1.13, "RPBE": 1.5, "ωB97M-V on a cluster": 1.26}, {"member": "1, (*N)₂SiF₂, bond to *N (a back bond)", "note": "Its path reached no stable product. In its adsorbed complex a proton is shared or has passed to a base."}, {"member": "2, (*N)SiF₃, bond to *N (a back bond)", "note": "Its own record lists a doubt. In its adsorbed complex a proton is shared or has passed to a base. It counts from a form of the surface 0.10 eV below the prepared one.", "r²SCAN+rVV10": 1.51, "HSE06-D3(BJ)": 1.54, "rev-vdW-DF2": 1.39, "RPBE": 1.4, "ωB97M-V on a cluster": 1.59}], "agreement": {"margin": 0.03, "all methods but CCSD(T) on a cluster and RPBE and ωB97M-V on a cluster": {"on_each_member's_sign": {"agree": 3, "disagree": 0}, "on_each_pair's_order": {"agree": 3, "disagree": 0}}, "all methods": {"on_each_member's_sign": {"agree": 3, "disagree": 0}, "on_each_pair's_order": {"agree": 1, "disagree": 1, "too_close_to_tell": 1}}, "HSE06-D3(BJ) against r²SCAN+rVV10": {"on_each_member's_sign": {"agree": 3, "disagree": 0}, "on_each_pair's_order": {"agree": 3, "disagree": 0}, "mean_difference": 0.03, "mean_absolute_difference_as_percent_of_the_mean_size": 2.1, "mean_absolute_difference_in_changes_between_members_as_percent_of_their_mean_size": 0.0}, "rev-vdW-DF2 against r²SCAN+rVV10": {"on_each_member's_sign": {"agree": 3, "disagree": 0}, "on_each_pair's_order": {"agree": 3, "disagree": 0}, "mean_difference": -0.0533, "mean_absolute_difference_as_percent_of_the_mean_size": 3.7, "mean_absolute_difference_in_changes_between_members_as_percent_of_their_mean_size": 27.3}, "RPBE against r²SCAN+rVV10": {"on_each_member's_sign": {"agree": 3, "disagree": 0}, "on_each_pair's_order": {"agree": 2, "disagree": 1}, "mean_difference": 0.203, "mean_absolute_difference_as_percent_of_the_mean_size": 19.3, "mean_absolute_difference_in_changes_between_members_as_percent_of_their_mean_size": 113.6}, "ωB97M-V on a cluster against r²SCAN+rVV10": {"on_each_member's_sign": {"agree": 3, "disagree": 0}, "on_each_pair's_order": {"agree": 2, "disagree": 0, "too_close_to_tell": 1}, "mean_difference": 0.06, "mean_absolute_difference_as_percent_of_the_mean_size": 4.2, "mean_absolute_difference_in_changes_between_members_as_percent_of_their_mean_size": 18.2}, "CCSD(T) on a cluster against r²SCAN+rVV10": {"on_each_member's_sign": {"agree": 2, "disagree": 0}, "on_each_pair's_order": {"agree": 1, "disagree": 0}, "mean_difference": 0.185, "mean_absolute_difference_as_percent_of_the_mean_size": 13.3, "mean_absolute_difference_in_changes_between_members_as_percent_of_their_mean_size": 2.3}}}, {"quantity": "the largest rise on the whole way from the reactants to the products, any desorption included, in eV", "methods_and_checks": [{"for": ["0, (*N)₂(*NH)SiF, bond to *N (a back bond)", "0, (*N)₂(*NH)SiF, bond to *NH (a back bond)", "2, (*N)SiF₃, bond to *N (a back bond)"], "about": "Plane-wave PAW DFT on slabs in VASP 6.6.1, with no zero-point terms. A learned potential proposed the structures, r²SCAN+rVV10 converged them, and any other method is a single point on those. Where 17 saddles from the same search were set against experiments, mostly for small molecules on silicon and metals, r²SCAN+rVV10's energy from the gas was off by 0.38 eV on average (70% of their mean size), and too low in 16. Against seven measured activation energies of eliminations from silanes, halodisilanes and germanes in the gas, r²SCAN+rVV10 with zero-point terms was off by 0.18 eV on average (8%), and missed our mark on the changes between like reactions (0.28 eV off, or about 100% of their mean size). On those molecules ωB97M-V (7%) and CCSD(T) (5%) met our marks. The highest step of one atom's removal didn't predict the measured activation energies of eight whole etches of Si and SiO₂, and missed our mark. Three of those, all by halogens or their atoms, had a stage for which no path to a stable product was found, and the other five were off by 0.8 eV on average (about 80%). These checks, and any counts of repeated searches, are from calculations in our DFT code, another code. The quickest 26 of 28 steps that were searched afresh in both codes had the same sort of outcome, though in one a search found only a part of the path. Their r²SCAN+rVV10 barriers and other energies differed by a mean 0.018 eV (under 2%), and by at most 0.05 eV but for two reaction energies (0.13 and 0.28 eV), whose searches probably found different products. The other 2 weren't compared. RPBE has no dispersion term, so can put a state that dispersion binds, as it does a large adsorbed molecule, far too high. The methods' agreement is therefore also counted without it. A value “on a cluster” is a hybrid's on the slab, corrected to the named method on a cluster that is cut from it, and so isn't independent of that hybrid's."}, {"for": ["1, (*N)₂SiF₂, bond to *N (a back bond)"], "about": "Plane-wave PAW DFT on slabs in VASP 6.6.1, with no zero-point terms. A learned potential proposed the structures, r²SCAN+rVV10 converged them, and any other method is a single point on those. Where 17 saddles from the same search were set against experiments, mostly for small molecules on silicon and metals, r²SCAN+rVV10's energy from the gas was off by 0.38 eV on average (70% of their mean size), and too low in 16. Against seven measured activation energies of eliminations from silanes, halodisilanes and germanes in the gas, r²SCAN+rVV10 with zero-point terms was off by 0.18 eV on average (8%), and missed our mark on the changes between like reactions (0.28 eV off, or about 100% of their mean size). On those molecules ωB97M-V (7%) and CCSD(T) (5%) met our marks. The highest step of one atom's removal didn't predict the measured activation energies of eight whole etches of Si and SiO₂, and missed our mark. Three of those, all by halogens or their atoms, had a stage for which no path to a stable product was found, and the other five were off by 0.8 eV on average (about 80%). These checks, and any counts of repeated searches, are from calculations in our DFT code, another code. The quickest 26 of 28 steps that were searched afresh in both codes had the same sort of outcome, though in one a search found only a part of the path. Their r²SCAN+rVV10 barriers and other energies differed by a mean 0.018 eV (under 2%), and by at most 0.05 eV but for two reaction energies (0.13 and 0.28 eV), whose searches probably found different products. The other 2 weren't compared. RPBE has no dispersion term, so can put a state that dispersion binds, as it does a large adsorbed molecule, far too high. The methods' agreement is therefore also counted without it."}], "members": [{"member": "0, (*N)₂(*NH)SiF, bond to *N (a back bond)", "note": "Its own record lists a doubt. It counts from an adsorbed form off the path, in which the gas lies 5.2 Å from the nearest of the surface's reacting atoms, and 0.20 eV of it in r²SCAN+rVV10 is only the rise from there to the path's start.", "r²SCAN+rVV10": 1.61, "CCSD(T) on a cluster": 1.79, "HSE06-D3(BJ)": 1.64, "rev-vdW-DF2": 1.61, "RPBE": 2.0, "ωB97M-V on a cluster": 1.62}, {"member": "0, (*N)₂(*NH)SiF, bond to *NH (a back bond)", "note": "Its own record lists a doubt. The bond may stay as a dative one, so this is an addition across it.", "r²SCAN+rVV10": 1.17, "CCSD(T) on a cluster": 1.36, "HSE06-D3(BJ)": 1.2, "rev-vdW-DF2": 1.13, "RPBE": 1.5, "ωB97M-V on a cluster": 1.26}, {"member": "1, (*N)₂SiF₂, bond to *N (a back bond)", "note": "Its path reached no stable product. In its adsorbed complex a proton is shared or has passed to a base."}, {"member": "2, (*N)SiF₃, bond to *N (a back bond)", "note": "Its own record lists a doubt. In its adsorbed complex a proton is shared or has passed to a base. It counts from a form of the surface 0.10 eV below the prepared one.", "r²SCAN+rVV10": 1.51, "HSE06-D3(BJ)": 1.54, "rev-vdW-DF2": 1.39, "RPBE": 1.4, "ωB97M-V on a cluster": 1.59}], "agreement": {"margin": 0.03, "all methods but CCSD(T) on a cluster and RPBE and ωB97M-V on a cluster": {"on_each_member's_sign": {"agree": 3, "disagree": 0}, "on_each_pair's_order": {"agree": 3, "disagree": 0}}, "all methods": {"on_each_member's_sign": {"agree": 3, "disagree": 0}, "on_each_pair's_order": {"agree": 1, "disagree": 1, "too_close_to_tell": 1}}, "HSE06-D3(BJ) against r²SCAN+rVV10": {"on_each_member's_sign": {"agree": 3, "disagree": 0}, "on_each_pair's_order": {"agree": 3, "disagree": 0}, "mean_difference": 0.03, "mean_absolute_difference_as_percent_of_the_mean_size": 2.1, "mean_absolute_difference_in_changes_between_members_as_percent_of_their_mean_size": 0.0}, "rev-vdW-DF2 against r²SCAN+rVV10": {"on_each_member's_sign": {"agree": 3, "disagree": 0}, "on_each_pair's_order": {"agree": 3, "disagree": 0}, "mean_difference": -0.0533, "mean_absolute_difference_as_percent_of_the_mean_size": 3.7, "mean_absolute_difference_in_changes_between_members_as_percent_of_their_mean_size": 27.3}, "RPBE against r²SCAN+rVV10": {"on_each_member's_sign": {"agree": 3, "disagree": 0}, "on_each_pair's_order": {"agree": 2, "disagree": 1}, "mean_difference": 0.203, "mean_absolute_difference_as_percent_of_the_mean_size": 19.3, "mean_absolute_difference_in_changes_between_members_as_percent_of_their_mean_size": 113.6}, "ωB97M-V on a cluster against r²SCAN+rVV10": {"on_each_member's_sign": {"agree": 3, "disagree": 0}, "on_each_pair's_order": {"agree": 2, "disagree": 0, "too_close_to_tell": 1}, "mean_difference": 0.06, "mean_absolute_difference_as_percent_of_the_mean_size": 4.2, "mean_absolute_difference_in_changes_between_members_as_percent_of_their_mean_size": 18.2}, "CCSD(T) on a cluster against r²SCAN+rVV10": {"on_each_member's_sign": {"agree": 2, "disagree": 0}, "on_each_pair's_order": {"agree": 1, "disagree": 0}, "mean_difference": 0.185, "mean_absolute_difference_as_percent_of_the_mean_size": 13.3, "mean_absolute_difference_in_changes_between_members_as_percent_of_their_mean_size": 2.3}}}, {"quantity": "the saddle's energy from the gas, in eV", "methods_and_checks": [{"for": ["0, (*N)₂(*NH)SiF, bond to *N (a back bond)", "0, (*N)₂(*NH)SiF, bond to *NH (a back bond)", "2, (*N)SiF₃, bond to *N (a back bond)"], "about": "Plane-wave PAW DFT on slabs in VASP 6.6.1, with no zero-point terms. A learned potential proposed the structures, r²SCAN+rVV10 converged them, and any other method is a single point on those. Where 17 saddles from the same search were set against experiments, mostly for small molecules on silicon and metals, r²SCAN+rVV10's energy from the gas was off by 0.38 eV on average (70% of their mean size), and too low in 16. Against seven measured activation energies of eliminations from silanes, halodisilanes and germanes in the gas, r²SCAN+rVV10 with zero-point terms was off by 0.18 eV on average (8%), and missed our mark on the changes between like reactions (0.28 eV off, or about 100% of their mean size). On those molecules ωB97M-V (7%) and CCSD(T) (5%) met our marks. The highest step of one atom's removal didn't predict the measured activation energies of eight whole etches of Si and SiO₂, and missed our mark. Three of those, all by halogens or their atoms, had a stage for which no path to a stable product was found, and the other five were off by 0.8 eV on average (about 80%). These checks, and any counts of repeated searches, are from calculations in our DFT code, another code. The quickest 26 of 28 steps that were searched afresh in both codes had the same sort of outcome, though in one a search found only a part of the path. Their r²SCAN+rVV10 barriers and other energies differed by a mean 0.018 eV (under 2%), and by at most 0.05 eV but for two reaction energies (0.13 and 0.28 eV), whose searches probably found different products. The other 2 weren't compared. RPBE has no dispersion term, so can put a state that dispersion binds, as it does a large adsorbed molecule, far too high. The methods' agreement is therefore also counted without it. A value “on a cluster” is a hybrid's on the slab, corrected to the named method on a cluster that is cut from it, and so isn't independent of that hybrid's."}, {"for": ["1, (*N)₂SiF₂, bond to *N (a back bond)"], "about": "Plane-wave PAW DFT on slabs in VASP 6.6.1, with no zero-point terms. A learned potential proposed the structures, r²SCAN+rVV10 converged them, and any other method is a single point on those. Where 17 saddles from the same search were set against experiments, mostly for small molecules on silicon and metals, r²SCAN+rVV10's energy from the gas was off by 0.38 eV on average (70% of their mean size), and too low in 16. Against seven measured activation energies of eliminations from silanes, halodisilanes and germanes in the gas, r²SCAN+rVV10 with zero-point terms was off by 0.18 eV on average (8%), and missed our mark on the changes between like reactions (0.28 eV off, or about 100% of their mean size). On those molecules ωB97M-V (7%) and CCSD(T) (5%) met our marks. The highest step of one atom's removal didn't predict the measured activation energies of eight whole etches of Si and SiO₂, and missed our mark. Three of those, all by halogens or their atoms, had a stage for which no path to a stable product was found, and the other five were off by 0.8 eV on average (about 80%). These checks, and any counts of repeated searches, are from calculations in our DFT code, another code. The quickest 26 of 28 steps that were searched afresh in both codes had the same sort of outcome, though in one a search found only a part of the path. Their r²SCAN+rVV10 barriers and other energies differed by a mean 0.018 eV (under 2%), and by at most 0.05 eV but for two reaction energies (0.13 and 0.28 eV), whose searches probably found different products. The other 2 weren't compared. RPBE has no dispersion term, so can put a state that dispersion binds, as it does a large adsorbed molecule, far too high. The methods' agreement is therefore also counted without it."}], "members": [{"member": "0, (*N)₂(*NH)SiF, bond to *N (a back bond)", "note": "Its own record lists a doubt.", "r²SCAN+rVV10": 1.23, "CCSD(T) on a cluster": 1.44, "HSE06-D3(BJ)": 1.28, "rev-vdW-DF2": 1.27, "RPBE": 1.96, "ωB97M-V on a cluster": 1.27}, {"member": "0, (*N)₂(*NH)SiF, bond to *NH (a back bond)", "note": "Its own record lists a doubt. The bond may stay as a dative one, so this is an addition across it.", "r²SCAN+rVV10": 0.79, "CCSD(T) on a cluster": 1.0, "HSE06-D3(BJ)": 0.84, "rev-vdW-DF2": 0.79, "RPBE": 1.46, "ωB97M-V on a cluster": 0.9}, {"member": "1, (*N)₂SiF₂, bond to *N (a back bond)", "note": "Its path reached no stable product. In its adsorbed complex a proton is shared or has passed to a base."}, {"member": "2, (*N)SiF₃, bond to *N (a back bond)", "note": "Its own record lists a doubt. In its adsorbed complex a proton is shared or has passed to a base. It counts from a form of the surface 0.10 eV below the prepared one.", "r²SCAN+rVV10": 0.56, "HSE06-D3(BJ)": 0.65, "rev-vdW-DF2": 0.58, "RPBE": 1.21, "ωB97M-V on a cluster": 0.77}], "agreement": {"margin": 0.03, "all methods but CCSD(T) on a cluster and RPBE and ωB97M-V on a cluster": {"on_each_member's_sign": {"agree": 3, "disagree": 0}, "on_each_pair's_order": {"agree": 3, "disagree": 0}}, "all methods": {"on_each_member's_sign": {"agree": 3, "disagree": 0}, "on_each_pair's_order": {"agree": 3, "disagree": 0}}, "HSE06-D3(BJ) against r²SCAN+rVV10": {"on_each_member's_sign": {"agree": 3, "disagree": 0}, "on_each_pair's_order": {"agree": 3, "disagree": 0}, "mean_difference": 0.0633, "mean_absolute_difference_as_percent_of_the_mean_size": 7.4, "mean_absolute_difference_in_changes_between_members_as_percent_of_their_mean_size": 6.0}, "rev-vdW-DF2 against r²SCAN+rVV10": {"on_each_member's_sign": {"agree": 3, "disagree": 0}, "on_each_pair's_order": {"agree": 3, "disagree": 0}, "mean_difference": 0.02, "mean_absolute_difference_as_percent_of_the_mean_size": 2.3, "mean_absolute_difference_in_changes_between_members_as_percent_of_their_mean_size": 6.0}, "RPBE against r²SCAN+rVV10": {"on_each_member's_sign": {"agree": 3, "disagree": 0}, "on_each_pair's_order": {"agree": 3, "disagree": 0}, "mean_difference": 0.683, "mean_absolute_difference_as_percent_of_the_mean_size": 79.5, "mean_absolute_difference_in_changes_between_members_as_percent_of_their_mean_size": 11.9}, "ωB97M-V on a cluster against r²SCAN+rVV10": {"on_each_member's_sign": {"agree": 3, "disagree": 0}, "on_each_pair's_order": {"agree": 3, "disagree": 0}, "mean_difference": 0.12, "mean_absolute_difference_as_percent_of_the_mean_size": 14.0, "mean_absolute_difference_in_changes_between_members_as_percent_of_their_mean_size": 25.4}, "CCSD(T) on a cluster against r²SCAN+rVV10": {"on_each_member's_sign": {"agree": 2, "disagree": 0}, "on_each_pair's_order": {"agree": 1, "disagree": 0}, "mean_difference": 0.21, "mean_absolute_difference_as_percent_of_the_mean_size": 20.8, "mean_absolute_difference_in_changes_between_members_as_percent_of_their_mean_size": 0.0}}}, {"quantity": "the adsorption energy, in eV", "methods_and_checks": [{"for": ["0, (*N)₂(*NH)SiF, bond to *N (a back bond)", "0, (*N)₂(*NH)SiF, bond to *NH (a back bond)", "2, (*N)SiF₃, bond to *N (a back bond)"], "about": "Plane-wave PAW DFT on slabs in VASP 6.6.1, with no zero-point terms. A learned potential proposed the structures, r²SCAN+rVV10 converged them, and any other method is a single point on those. Where 17 saddles from the same search were set against experiments, mostly for small molecules on silicon and metals, r²SCAN+rVV10's energy from the gas was off by 0.38 eV on average (70% of their mean size), and too low in 16. Against seven measured activation energies of eliminations from silanes, halodisilanes and germanes in the gas, r²SCAN+rVV10 with zero-point terms was off by 0.18 eV on average (8%), and missed our mark on the changes between like reactions (0.28 eV off, or about 100% of their mean size). On those molecules ωB97M-V (7%) and CCSD(T) (5%) met our marks. The highest step of one atom's removal didn't predict the measured activation energies of eight whole etches of Si and SiO₂, and missed our mark. Three of those, all by halogens or their atoms, had a stage for which no path to a stable product was found, and the other five were off by 0.8 eV on average (about 80%). These checks, and any counts of repeated searches, are from calculations in our DFT code, another code. The quickest 26 of 28 steps that were searched afresh in both codes had the same sort of outcome, though in one a search found only a part of the path. Their r²SCAN+rVV10 barriers and other energies differed by a mean 0.018 eV (under 2%), and by at most 0.05 eV but for two reaction energies (0.13 and 0.28 eV), whose searches probably found different products. The other 2 weren't compared. RPBE has no dispersion term, so can put a state that dispersion binds, as it does a large adsorbed molecule, far too high. The methods' agreement is therefore also counted without it. A value “on a cluster” is a hybrid's on the slab, corrected to the named method on a cluster that is cut from it, and so isn't independent of that hybrid's."}, {"for": ["1, (*N)₂SiF₂, bond to *N (a back bond)"], "about": "Plane-wave PAW DFT on slabs in VASP 6.6.1, with no zero-point terms. A learned potential proposed the structures, r²SCAN+rVV10 converged them, and any other method is a single point on those. Where 17 saddles from the same search were set against experiments, mostly for small molecules on silicon and metals, r²SCAN+rVV10's energy from the gas was off by 0.38 eV on average (70% of their mean size), and too low in 16. Against seven measured activation energies of eliminations from silanes, halodisilanes and germanes in the gas, r²SCAN+rVV10 with zero-point terms was off by 0.18 eV on average (8%), and missed our mark on the changes between like reactions (0.28 eV off, or about 100% of their mean size). On those molecules ωB97M-V (7%) and CCSD(T) (5%) met our marks. The highest step of one atom's removal didn't predict the measured activation energies of eight whole etches of Si and SiO₂, and missed our mark. Three of those, all by halogens or their atoms, had a stage for which no path to a stable product was found, and the other five were off by 0.8 eV on average (about 80%). These checks, and any counts of repeated searches, are from calculations in our DFT code, another code. The quickest 26 of 28 steps that were searched afresh in both codes had the same sort of outcome, though in one a search found only a part of the path. Their r²SCAN+rVV10 barriers and other energies differed by a mean 0.018 eV (under 2%), and by at most 0.05 eV but for two reaction energies (0.13 and 0.28 eV), whose searches probably found different products. The other 2 weren't compared. RPBE has no dispersion term, so can put a state that dispersion binds, as it does a large adsorbed molecule, far too high. The methods' agreement is therefore also counted without it."}], "members": [{"member": "0, (*N)₂(*NH)SiF, bond to *N (a back bond)", "note": "Its own record lists a doubt.", "r²SCAN+rVV10": -0.38, "CCSD(T) on a cluster": -0.35, "HSE06-D3(BJ)": -0.36, "rev-vdW-DF2": -0.34, "RPBE": -0.03, "ωB97M-V on a cluster": -0.35}, {"member": "0, (*N)₂(*NH)SiF, bond to *NH (a back bond)", "note": "Its own record lists a doubt. The bond may stay as a dative one, so this is an addition across it.", "r²SCAN+rVV10": -0.38, "CCSD(T) on a cluster": -0.35, "HSE06-D3(BJ)": -0.36, "rev-vdW-DF2": -0.34, "RPBE": -0.04, "ωB97M-V on a cluster": -0.36}, {"member": "1, (*N)₂SiF₂, bond to *N (a back bond)", "note": "Its own record lists a doubt. In its adsorbed complex a proton is shared or has passed to a base.", "r²SCAN+rVV10": -0.67, "HSE06-D3(BJ)": -0.65, "rev-vdW-DF2": -0.56, "RPBE": -0.02}, {"member": "2, (*N)SiF₃, bond to *N (a back bond)", "note": "Its own record lists a doubt. In its adsorbed complex a proton is shared or has passed to a base. It counts from a form of the surface 0.10 eV below the prepared one.", "r²SCAN+rVV10": -0.95, "HSE06-D3(BJ)": -0.89, "rev-vdW-DF2": -0.81, "RPBE": -0.19, "ωB97M-V on a cluster": -0.82}], "agreement": {"margin": 0.03, "all methods but CCSD(T) on a cluster and RPBE and ωB97M-V on a cluster": {"on_each_member's_sign": {"agree": 4, "disagree": 0}, "on_each_pair's_order": {"agree": 5, "disagree": 0, "too_close_to_tell": 1}}, "all methods": {"on_each_member's_sign": {"agree": 2, "disagree": 0, "too_close_to_tell": 2}, "on_each_pair's_order": {"agree": 3, "disagree": 0, "too_close_to_tell": 3}}, "HSE06-D3(BJ) against r²SCAN+rVV10": {"on_each_member's_sign": {"agree": 4, "disagree": 0}, "on_each_pair's_order": {"agree": 5, "disagree": 0, "too_close_to_tell": 1}, "mean_difference": 0.03, "mean_absolute_difference_as_percent_of_the_mean_size": 5.0, "mean_absolute_difference_in_changes_between_members_as_percent_of_their_mean_size": 6.0}, "rev-vdW-DF2 against r²SCAN+rVV10": {"on_each_member's_sign": {"agree": 4, "disagree": 0}, "on_each_pair's_order": {"agree": 5, "disagree": 0, "too_close_to_tell": 1}, "mean_difference": 0.0825, "mean_absolute_difference_as_percent_of_the_mean_size": 13.9, "mean_absolute_difference_in_changes_between_members_as_percent_of_their_mean_size": 18.5}, "RPBE against r²SCAN+rVV10": {"on_each_member's_sign": {"agree": 2, "disagree": 0, "too_close_to_tell": 2}, "on_each_pair's_order": {"agree": 3, "disagree": 0, "too_close_to_tell": 3}, "mean_difference": 0.525, "mean_absolute_difference_as_percent_of_the_mean_size": 88.2, "mean_absolute_difference_in_changes_between_members_as_percent_of_their_mean_size": 78.0}, "ωB97M-V on a cluster against r²SCAN+rVV10": {"on_each_member's_sign": {"agree": 3, "disagree": 0}, "on_each_pair's_order": {"agree": 2, "disagree": 0, "too_close_to_tell": 1}, "mean_difference": 0.06, "mean_absolute_difference_as_percent_of_the_mean_size": 10.5, "mean_absolute_difference_in_changes_between_members_as_percent_of_their_mean_size": 19.3}, "CCSD(T) on a cluster against r²SCAN+rVV10": {"on_each_member's_sign": {"agree": 2, "disagree": 0}, "on_each_pair's_order": {"agree": 0, "disagree": 0, "too_close_to_tell": 1}, "mean_difference": 0.03, "mean_absolute_difference_as_percent_of_the_mean_size": 7.9, "mean_absolute_difference_in_changes_between_members_as_percent_of_their_mean_size": null}}}, {"quantity": "the reaction energy, in eV", "methods_and_checks": [{"for": ["0, (*N)₂(*NH)SiF, bond to *N (a back bond)", "0, (*N)₂(*NH)SiF, bond to *NH (a back bond)", "2, (*N)SiF₃, bond to *N (a back bond)"], "about": "Plane-wave PAW DFT on slabs in VASP 6.6.1, with no zero-point terms. A learned potential proposed the structures, r²SCAN+rVV10 converged them, and any other method is a single point on those. Where 17 saddles from the same search were set against experiments, mostly for small molecules on silicon and metals, r²SCAN+rVV10's energy from the gas was off by 0.38 eV on average (70% of their mean size), and too low in 16. Against seven measured activation energies of eliminations from silanes, halodisilanes and germanes in the gas, r²SCAN+rVV10 with zero-point terms was off by 0.18 eV on average (8%), and missed our mark on the changes between like reactions (0.28 eV off, or about 100% of their mean size). On those molecules ωB97M-V (7%) and CCSD(T) (5%) met our marks. The highest step of one atom's removal didn't predict the measured activation energies of eight whole etches of Si and SiO₂, and missed our mark. Three of those, all by halogens or their atoms, had a stage for which no path to a stable product was found, and the other five were off by 0.8 eV on average (about 80%). These checks, and any counts of repeated searches, are from calculations in our DFT code, another code. The quickest 26 of 28 steps that were searched afresh in both codes had the same sort of outcome, though in one a search found only a part of the path. Their r²SCAN+rVV10 barriers and other energies differed by a mean 0.018 eV (under 2%), and by at most 0.05 eV but for two reaction energies (0.13 and 0.28 eV), whose searches probably found different products. The other 2 weren't compared. RPBE has no dispersion term, so can put a state that dispersion binds, as it does a large adsorbed molecule, far too high. The methods' agreement is therefore also counted without it. A value “on a cluster” is a hybrid's on the slab, corrected to the named method on a cluster that is cut from it, and so isn't independent of that hybrid's."}, {"for": ["1, (*N)₂SiF₂, bond to *N (a back bond)"], "about": "Plane-wave PAW DFT on slabs in VASP 6.6.1, with no zero-point terms. A learned potential proposed the structures, r²SCAN+rVV10 converged them, and any other method is a single point on those. Where 17 saddles from the same search were set against experiments, mostly for small molecules on silicon and metals, r²SCAN+rVV10's energy from the gas was off by 0.38 eV on average (70% of their mean size), and too low in 16. Against seven measured activation energies of eliminations from silanes, halodisilanes and germanes in the gas, r²SCAN+rVV10 with zero-point terms was off by 0.18 eV on average (8%), and missed our mark on the changes between like reactions (0.28 eV off, or about 100% of their mean size). On those molecules ωB97M-V (7%) and CCSD(T) (5%) met our marks. The highest step of one atom's removal didn't predict the measured activation energies of eight whole etches of Si and SiO₂, and missed our mark. Three of those, all by halogens or their atoms, had a stage for which no path to a stable product was found, and the other five were off by 0.8 eV on average (about 80%). These checks, and any counts of repeated searches, are from calculations in our DFT code, another code. The quickest 26 of 28 steps that were searched afresh in both codes had the same sort of outcome, though in one a search found only a part of the path. Their r²SCAN+rVV10 barriers and other energies differed by a mean 0.018 eV (under 2%), and by at most 0.05 eV but for two reaction energies (0.13 and 0.28 eV), whose searches probably found different products. The other 2 weren't compared. RPBE has no dispersion term, so can put a state that dispersion binds, as it does a large adsorbed molecule, far too high. The methods' agreement is therefore also counted without it."}], "members": [{"member": "0, (*N)₂(*NH)SiF, bond to *N (a back bond)", "note": "Its own record lists a doubt. It's to the lowest product found, which is at another bond or site than the path. The path's own is +1.10 eV in r²SCAN+rVV10. ", "r²SCAN+rVV10": 0.32, "HSE06-D3(BJ)": 0.37, "rev-vdW-DF2": 0.38, "RPBE": 0.72}, {"member": "0, (*N)₂(*NH)SiF, bond to *NH (a back bond)", "note": "Its own record lists a doubt. The bond may stay as a dative one, so this is an addition across it.", "r²SCAN+rVV10": 0.78, "CCSD(T) on a cluster": 0.98, "HSE06-D3(BJ)": 0.83, "rev-vdW-DF2": 0.79, "RPBE": 1.45, "ωB97M-V on a cluster": 0.89}, {"member": "1, (*N)₂SiF₂, bond to *N (a back bond)", "note": "Its path reached no stable product. In its adsorbed complex a proton is shared or has passed to a base."}, {"member": "2, (*N)SiF₃, bond to *N (a back bond)", "note": "Its own record lists a doubt. In its adsorbed complex a proton is shared or has passed to a base. It counts from a form of the surface 0.10 eV below the prepared one.", "r²SCAN+rVV10": -0.18, "HSE06-D3(BJ)": -0.19, "rev-vdW-DF2": -0.24, "RPBE": -0.72, "ωB97M-V on a cluster": -0.14}], "agreement": {"margin": 0.03, "all methods but RPBE and CCSD(T) on a cluster and ωB97M-V on a cluster": {"on_each_member's_sign": {"agree": 3, "disagree": 0}, "on_each_pair's_order": {"agree": 3, "disagree": 0}}, "all methods": {"on_each_member's_sign": {"agree": 3, "disagree": 0}, "on_each_pair's_order": {"agree": 3, "disagree": 0}}, "HSE06-D3(BJ) against r²SCAN+rVV10": {"on_each_member's_sign": {"agree": 3, "disagree": 0}, "on_each_pair's_order": {"agree": 3, "disagree": 0}, "mean_difference": 0.03, "mean_absolute_difference_as_percent_of_the_mean_size": 8.6, "mean_absolute_difference_in_changes_between_members_as_percent_of_their_mean_size": 6.2}, "rev-vdW-DF2 against r²SCAN+rVV10": {"on_each_member's_sign": {"agree": 3, "disagree": 0}, "on_each_pair's_order": {"agree": 3, "disagree": 0}, "mean_difference": 0.00333, "mean_absolute_difference_as_percent_of_the_mean_size": 10.2, "mean_absolute_difference_in_changes_between_members_as_percent_of_their_mean_size": 12.5}, "RPBE against r²SCAN+rVV10": {"on_each_member's_sign": {"agree": 3, "disagree": 0}, "on_each_pair's_order": {"agree": 3, "disagree": 0}, "mean_difference": 0.177, "mean_absolute_difference_as_percent_of_the_mean_size": 125.8, "mean_absolute_difference_in_changes_between_members_as_percent_of_their_mean_size": 126.0}, "ωB97M-V on a cluster against r²SCAN+rVV10": {"on_each_member's_sign": {"agree": 2, "disagree": 0}, "on_each_pair's_order": {"agree": 1, "disagree": 0}, "mean_difference": 0.075, "mean_absolute_difference_as_percent_of_the_mean_size": 15.6, "mean_absolute_difference_in_changes_between_members_as_percent_of_their_mean_size": 7.3}}}]}